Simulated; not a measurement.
{"formula": "EuB2S4", "space_group": "P2_1/c", "property": "Bader charges", "method": {"name": "r²SCAN, with Bader's analysis of the density", "program": "our DFT code", "known_error": "In our tests on over 100 crystals, our DFT code's and VASP's mean charges of an element differed by 0.01 e in the median, and by about 0.3 e at most, in perchlorates, where our DFT code's match a calculation with all the electrons."}, "notes": ["A Bader charge is not an oxidation state: in a salt it's usually smaller, and in an alloy it also counts how the atoms share the space.", "Our own script averages the atoms' charges, and gives any maximum of the density on a bond between two like atoms of a non-metal or metalloid to those atoms.", "The remaining notes are on the crystal's structure and ground state.", "r²SCAN can make the volume of a compound of divalent Eu 5% too small.", "r²SCAN puts europium's filled 4f states too high, so the real gap may be much wider than r²SCAN's.", "r²SCAN can choose the wrong magnetic order, or give one to a crystal that really has none."], "structure": {"cell": {"a": 6.427, "b": 14.094, "c": 6.101, "beta": 109.85}, "sites": [["Eu", "4e", 0.189, 0.1032, 0.3007], ["B", "4e", 0.2697, 0.7273, 0.8247], ["B", "4e", 0.4671, 0.5836, 0.5729], ["S", "4e", 0.0821, 0.7395, 0.0106], ["S", "4e", 0.2629, 0.0067, 0.8584], ["S", "4e", 0.3728, 0.5984, 0.8365], ["S", "4e", 0.4696, 0.1963, 0.0566]], "relaxed_in": "r²SCAN", "starting_structure": "a measured one from the Crystallography Open Database"}, "values": {"mean_charges_e": {"Eu": 1.54, "B": 1.65, "S": -1.21}, "mean_basin_volumes_Å3": {"Eu": 20.8, "B": 3.6, "S": 25.5}}, "ground_state": {"method": "r²SCAN", "program": "our DFT code", "energy_above_hull_meV_per_atom": 0, "magnetic_order": "ferromagnetic"}, "run_times": {"this_property": ["Our DFT code, r²SCAN single point with Bader charges (28 atoms, 96 k-points, spin-polarised): 97 s on 16 vCPUs (AMD EPYC)."]}}